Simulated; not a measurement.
{"formula": "ZnMn2O4", "space_group": "Fd-3m", "property": "relaxed structure and ground state", "method": {"name": "LDA", "program": "dft", "in_general": "The crystal is relaxed with density functional theory in a plane-wave PAW code, using LDA, the local density approximation, with spin. DFT starts from a learned potential's guess (PET-MAD or PET-OMat) where that lies near the starting structure, and from the starting structure too where the guess goes far. A few collinear magnetic orders are tried wherever a moment survives, and the relaxation keeps the starting symmetry unless such an order lowers it. All this is at 0 K, for perfectly ordered crystals, without zero-point energy, spin–orbit coupling, a Hubbard U or long-range dispersion forces.", "caveats": ["The ground state's runs didn't search the filling of the open d or f shell, so a state of lower energy, perhaps with a gap, may have been missed.", "Its PAW files were made for PBE, and in tests two programs' LDA formation energies typically differed by 0.01 eV per atom, and by 0.02 in oxides."]}, "caution": "Some of these results are doubtful; see the notes after them.", "structure": {"origin_choice": 2, "cell": {"a": 8.043}, "sites": [["Zn", "8a", 0.125, 0.125, 0.125], ["Mn", "16d", 0.5, 0.5, 0.5], ["O", "32e", 0.2616, 0.2616, 0.2616]], "relaxed_in": "LDA", "starting_structure": "a measured one from the Crystallography Open Database", "before_relaxation": {"space_group": "I4_1/amd", "origin_choice": 2, "cell": {"a": 5.722, "c": 9.236}, "sites": [["Zn", "4a", 0, 0.75, 0.125], ["Mn", "8d", 0, 0, 0.5], ["O", "16h", 0, 0.023, 0.261]]}}, "values": {"volume_Å3_per_atom": 9.29, "density_g_per_cm3": 6.11, "formation_energy_eV_per_atom": -1.803, "band_gap_eV": 0.0, "magnetic_order": "ferromagnetic", "net_spin_moment_μB_per_formula_unit": 4.0, "largest_atomic_spin_moment_μB": 1.7}, "measured": ["Measured at an unlisted temperature, in space group I4_1/amd: a = 5.722 Å and c = 9.236 Å (Annales de Chimie, page 301, 1972; COD 9012842). The relaxed volume is 14.0% smaller. The relaxed crystal is more symmetric than the measured one: its cell's shape differs by strains of up to 8.8%."], "notes_on_the_results": {"notes": ["Relaxed ZnMn₂O₄: space group Fd-3m, 14 atoms in the primitive cell, 9.29 Å³ per atom, 6.11 g/cm³", "The crystal began in space group I4_1/amd with 14 atoms in the primitive cell, and ended within 0.03 Å of this higher symmetry.", "Neighbours: Zn has 4 O at 1.90 Å [ZnO₄ tetrahedron]. Mn has 6 O at 1.92 Å [MnO₆ octahedron, angles 84 to 96°]. O has 1 Zn at 1.90 Å and 3 Mn at 1.92 Å. The shortest Mn–Mn distance is 2.84 Å, Zn–Mn 3.33 Å and Zn–Zn 3.48 Å.", "Formation energy: −1.803 eV per atom, from hcp Zn (space group P6_3/mmc), α-Mn (space group I-43m) and O₂ molecules.", "Magnetism: ferromagnetic, with a net moment of 4.00 μB per formula unit (μ₀M = 0.717 T). The moments within atomic spheres, whose radii are about 0.4 of each atom's shortest bond and so grow with it, are Mn 1.70 μB.", "This is the lowest state found from 23 collinear starts. On the structure relaxed from parallel spins, rougher runs with fewer k-points give the states these energies in meV per Mn, by the share of Mn–Mn pairs that are opposed: parallel, 0; 1/4 at 2.84 Å and half at 4.93 Å, +51; 1/3 at 2.84 Å and 2/3 at 4.93 Å, +68; 2/3 at 2.84 Å and 2/3 at 4.93 Å, +146. With each relaxed and with the full k-points, the best other state lies 33 meV per Mn higher. The list leaves out further states, from +157 up.", "The Mn ions lie on a symmetry axis with their d level partly filled. Uniform strains that split it led to no clearly lower state, but no run started from a Jahn–Teller distortion that alternates from ion to ion. So LDA could have missed a gap that needs such a distortion, or an order of the orbitals or charges.", "Band gap (LDA): none, so it is a metal. The density of states at the Fermi level, averaged over about 0.1 eV, is 0.59 per eV per atom. Its spin polarisation is 100%, in favour of the minority spin. It is a half-metal: the majority spin has a gap of 1.07 eV, with the Fermi level 0.96 eV above the gap's lower edge."]}, "run_times": {"this_calculation": ["LDA single point, 30 runs: from 5 s (14 atoms, 5×5×5 k-mesh, light settings) to 29 s (28 atoms, 108 k-points, spin-polarised, light settings) on 4 vCPUs, summing to 6.2 min.", "LDA single point (14 atoms, 288 k-points, spin-polarised): 6 s on 16 vCPUs (AMD EPYC).", "LDA relaxation, 7 runs (spin-polarised): from 8 s (14 atoms, 5×5×5 k-mesh, 8 steps) to 2.1 min (28 atoms, 432 k-points, 2 steps) on 16 vCPUs, summing to 4.3 min.", "LDA single point with band energies (14 atoms, 864 k-points, bands at 72 k-points, spin-polarised): 10 s on 16 vCPUs (Intel Xeon).", "LDA single point with band energies, 2 runs (14 atoms, 864 k-points, spin-polarised): 19 s (bands at 6 k-points) and 23 s (bands at 3 k-points) on 4 vCPUs (Intel Xeon).", "Together these used 1.7 vCPU-hours."]}}